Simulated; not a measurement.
{"formula": "Ba2ZnSi2O7", "space_group": "C2/c", "property": "formation and cohesive energy", "units": {"formation energy": "eV per atom", "cohesive energy": "eV per atom"}, "notes": ["The measured volume is a single paper's, mostly at room temperature, and other papers' can differ from it by 1 or 2%.", "These energies are for 0 K, without zero-point motion, and without spin–orbit coupling unless their method names it.", "The starting structure is a measured one from the Crystallography Open Database, with 24 atoms in the primitive cell.", "A method without structure_from relaxed the crystal itself. Its time sums all of its runs on this crystal, with any search of magnetic orders. A method with structure_from starts from that ground state, whose runs its time leaves out, and so does one with relaxed_again_from, which then relaxes the crystal by its own method. Runs on elements and free atoms, which many crystals share, are mostly left out too. Machines differ, so like runs' times can differ severalfold. K-points are counted before symmetry."], "calculated": {"the local density approximation": [{"method": "LDA", "program": "dft", "notes": ["Its PAW files were made for PBE, and in tests two programs' LDA formation energies typically differed by 0.01 eV per atom, and by 0.02 in oxides."], "values": {"formation energy": -3.07}, "volume_above_measured_percent": -4.4, "vCPU_hours": 0.19, "longest_run": "LDA single point with band energies (24 atoms, 30 k-points, bands at 76 k-points): 17 s on 16 vCPUs (AMD EPYC)"}], "GGAs": [{"method": "BLYP", "program": "dft", "values": {"formation energy": -2.839}, "volume_above_measured_percent": 7.1, "vCPU_hours": 0.15, "longest_run": "BLYP single point (24 atoms, 30 k-points, spin-polarised): 14 s on 4 vCPUs (AMD EPYC)"}, {"method": "PBE", "program": "dft", "values": {"formation energy": -2.741}, "volume_above_measured_percent": 3.5, "vCPU_hours": 0.18, "longest_run": "PBE single point (24 atoms, 120 k-points): 16 s on 16 vCPUs (AMD EPYC)"}, {"method": "PBEsol", "program": "dft", "values": {"formation energy": -2.816}, "volume_above_measured_percent": -0.9, "vCPU_hours": 0.17, "longest_run": "PBEsol single point (24 atoms, 30 k-points, spin-polarised): 14 s on 4 vCPUs (AMD EPYC)"}, {"method": "revPBE", "program": "dft", "values": {"formation energy": -2.604}, "volume_above_measured_percent": 6.5, "vCPU_hours": 0.24, "longest_run": "revPBE single point with band energies (24 atoms, 30 k-points, bands at 72 k-points): 20 s on 16 vCPUs (Intel Xeon)"}, {"method": "RPBE", "program": "dft", "values": {"formation energy": -2.595}, "volume_above_measured_percent": 7.6, "vCPU_hours": 0.14, "longest_run": "RPBE single point (24 atoms, 30 k-points, spin-polarised): 13 s on 4 vCPUs (AMD EPYC)"}], "GGAs with dispersion forces": [{"method": "PBE+D3", "program": "dft", "values": {"formation energy": -2.809}, "volume_above_measured_percent": 0.9, "vCPU_hours": 0.13, "longest_run": "PBE+D3 single point (24 atoms, 30 k-points, spin-polarised): 14 s on 4 vCPUs (AMD EPYC)"}, {"method": "revPBE+D3", "program": "dft", "values": {"formation energy": -2.731}, "volume_above_measured_percent": 1.4, "vCPU_hours": 0.17, "longest_run": "revPBE+D3 single point (24 atoms, 30 k-points, spin-polarised): 13 s on 4 vCPUs (AMD EPYC)"}], "meta-GGAs": [{"method": "r²SCAN", "program": "dft", "values": {"formation energy": -2.999, "cohesive energy": 5.9}, "volume_above_measured_percent": 0.5, "vCPU_hours": 0.22, "longest_run": "r²SCAN single point (24 atoms, 120 k-points): 20 s on 16 vCPUs (Intel Xeon)"}, {"method": "r²SCAN+D3", "program": "dft", "values": {"formation energy": -3.033}, "volume_above_measured_percent": -0.6, "vCPU_hours": 0.26, "longest_run": "r²SCAN+D3 single point with band energies (24 atoms, 30 k-points, bands at 76 k-points): 21 s on 16 vCPUs (AMD EPYC)"}, {"method": "r²SCAN+D4", "program": "dft", "values": {"formation energy": -3.035}, "volume_above_measured_percent": -0.4, "vCPU_hours": 0.2, "longest_run": "r²SCAN+D4 single point with band energies (24 atoms, 30 k-points, bands at 76 k-points): 11 s on 16 vCPUs (AMD EPYC)"}, {"method": "r²SCAN+rVV10", "program": "dft", "values": {"formation energy": -3.046, "cohesive energy": 6.02}, "volume_above_measured_percent": -0.9, "vCPU_hours": 0.23, "longest_run": "r²SCAN+rVV10 relaxation (24 atoms, 30 k-points, 6 steps): 15 s on 16 vCPUs (Intel Xeon)"}], "hybrid functionals": [{"method": "B3LYP", "program": "dft", "values": {"formation energy": -2.995}, "volume_above_measured_percent": 4.1, "vCPU_hours": 0.71, "longest_run": "B3LYP relaxation (24 atoms, 12 k-points, 6 steps): 46 s on 16 vCPUs (Intel Xeon)"}, {"method": "HSE06", "program": "dft", "values": {"formation energy": -2.868}, "volume_above_measured_percent": 1.1, "vCPU_hours": 0.58, "longest_run": "HSE06 relaxation (24 atoms, 12 k-points, 5 steps): 41 s on 16 vCPUs (Intel Xeon)"}, {"method": "HSE06+D3", "program": "dft", "values": {"formation energy": -2.953}, "volume_above_measured_percent": -2.1, "vCPU_hours": 0.54, "longest_run": "HSE06+D3 relaxation (24 atoms, 12 k-points, 6 steps): 32 s on 16 vCPUs (AMD EPYC)"}, {"method": "HSEsol", "program": "dft", "values": {"formation energy": -2.943}, "volume_above_measured_percent": -2.0, "vCPU_hours": 1.4, "longest_run": "HSEsol relaxation (24 atoms, 12 k-points, 7 steps): 3.2 min on 16 vCPUs (AMD EPYC)"}, {"method": "PBE0", "program": "dft", "values": {"formation energy": -2.884}, "volume_above_measured_percent": 1.0, "vCPU_hours": 0.73, "longest_run": "PBE0 relaxation (24 atoms, 12 k-points, 5 steps): 47 s on 16 vCPUs (Intel Xeon)"}, {"method": "r²SCAN0", "program": "dft", "values": {"formation energy": -3.063}, "volume_above_measured_percent": -0.6, "vCPU_hours": 0.68, "longest_run": "r²SCAN0 relaxation (24 atoms, 12 k-points, 6 steps): 47 s on 16 vCPUs (Intel Xeon)"}, {"method": "r²SCANh", "program": "dft", "values": {"formation energy": -3.026}, "volume_above_measured_percent": 0.1, "vCPU_hours": 0.51, "longest_run": "r²SCANh relaxation (24 atoms, 12 k-points, 4 steps): 24 s on 16 vCPUs (AMD EPYC)"}]}}